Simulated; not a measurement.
{"formula": "Zn2Sn2Sb3As", "space_group": "C2", "property": "Bader charges", "method": {"name": "r²SCAN+rVV10, with Bader's analysis of the density", "program": "our DFT code", "known_error": "In our tests on over 100 crystals, our DFT code's and VASP's mean charges of an element differed by 0.01 e in the median, and by about 0.3 e at most, in perchlorates, where our DFT code's match a calculation with all the electrons."}, "notes": ["A Bader charge is not an oxidation state: in a salt it's usually smaller, and in an alloy it also counts how the atoms share the space.", "Our own script averages the atoms' charges, and gives any maximum of the density on a bond between two like atoms of a non-metal or metalloid to those atoms.", "The values leave out spin–orbit coupling.", "The remaining notes are on the crystal's structure and ground state.", "With spin–orbit coupling a gap in r²SCAN+rVV10 is usually too narrow, so it needn't be nearer the real one than the gap without."], "caution": "The crystal's structure or ground state is in some doubt; see the notes after the results.", "structure": {"cell": {"a": 13.812, "b": 6.175, "c": 6.168, "beta": 116.41}, "sites": [["Zn", "4c", 0.1188, 0, 0.8542], ["Sn", "4c", 0.1221, 0.5257, 0.3825], ["Sb", "2a", 0, 0.2393, 0], ["Sb", "4c", 0.2496, 0.2633, 0.7793], ["As", "2b", 0, 0.7845, 0.5]], "relaxed_in": "r²SCAN+rVV10", "starting_structure": "a calculated one from the Open Quantum Materials Database"}, "values": {"mean_charges_e": {"Zn": 0.39, "Sn": 0.47, "Sb": -0.35, "As": -0.67}, "mean_basin_volumes_Å3": {"Zn": 18.1, "Sn": 28.8, "Sb": 37.0, "As": 30.8}}, "ground_state": {"method": "r²SCAN+rVV10", "program": "our DFT code", "energy_above_hull_meV_per_atom": 11, "magnetic_order": "none"}, "notes_on_the_results": {"notes": ["The remaining notes are on the crystal's structure and ground state.", "In r²SCAN+rVV10, a gap as narrow as this crystal's is often half the real one, or less."]}, "run_times": {"this_property": ["Our DFT code, r²SCAN+rVV10 single point with Bader charges (8 atoms, 180 k-points): 31 s on 4 vCPUs (AMD EPYC)."]}}